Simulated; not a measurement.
{"material": "amorphous Si₃₅Hf₃₄La₃₁ oxynitride with 29% N", "nominal_atomic_percent": {"Hf": 13.02, "La": 11.87, "N": 17.89, "O": 43.81, "Si": 13.4}, "how_its_cells_were_made": "The learned potential PET-MAD-S 1.6 cooled 6 melts of about 100 atoms (starting temperature 4100 to 4500 K) at 91 to 99 K/ps, with its pressure corrected to DFT's, to 45% of their starting temperature, and then to 300 K in a few ps. VASP, in r²SCAN+rVV10 without spin, then relaxed each glass's atoms and volume at 0 K. Springs kept the hot anions from pairing. So fast a quench leaves more disorder than a real glass has, and the composition may really crystallise or unmix.", "cell": "Number 3 of 6. One cell's values scatter about the glass's.", "atoms_in_the_cell": {"Hf": 13, "La": 12, "N": 18, "O": 43, "Si": 13}, "structure": {"method": "A learned potential's quench, last relaxed in r²SCAN+rVV10 by our DFT code.", "cubic_cell_side_angstrom": 11.111, "positions_angstrom": {"Hf": [[10.33, 7.81, 3.54], [8.69, 9.57, 10.81], [8.75, 6.75, 6.52], [0.81, 10.63, 5.45], [10.73, 10.4, 1.88], [2.74, 6.22, 10.46], [0.2, 0.57, 9.88], [6.31, 2.43, 1.42], [5.58, 7.22, 7.91], [3.42, 5.03, 7.73], [3.43, 1.82, 8.58], [10.19, 2.32, 1.11], [5.9, 10.83, 7.39]], "La": [[2.8, 8.0, 4.86], [5.52, 5.67, 4.65], [3.15, 0.9, 2.05], [4.9, 10.02, 10.58], [8.57, 4.05, 3.79], [0.48, 8.06, 8.34], [0.99, 5.13, 2.23], [7.79, 1.86, 9.52], [8.65, 11.08, 4.36], [0.04, 4.28, 8.82], [7.14, 7.68, 1.96], [3.2, 2.87, 5.13]], "N": [[9.4, 7.57, 10.4], [10.34, 10.11, 9.08], [0.73, 6.61, 4.29], [10.9, 9.77, 3.91], [7.78, 10.74, 8.27], [10.59, 5.88, 6.81], [2.58, 10.43, 4.4], [4.62, 1.07, 4.13], [5.05, 9.73, 5.67], [4.71, 6.04, 9.55], [2.88, 4.53, 0.77], [9.13, 9.18, 1.8], [5.98, 3.32, 5.23], [6.82, 9.09, 0.1], [2.48, 3.92, 9.32], [0.49, 8.82, 0.71], [3.84, 3.17, 7.2], [10.25, 1.55, 3.11]], "O": [[7.31, 9.27, 4.02], [7.86, 4.91, 6.05], [9.35, 8.59, 7.14], [5.92, 3.69, 10.85], [3.5, 5.29, 3.37], [7.16, 6.07, 10.89], [10.06, 4.04, 2.03], [5.1, 5.78, 1.16], [6.84, 0.77, 5.71], [1.97, 4.9, 6.13], [6.64, 7.6, 6.02], [1.36, 9.03, 6.49], [5.45, 0.82, 0.94], [2.54, 7.18, 1.32], [3.08, 9.85, 1.21], [10.15, 2.11, 9.46], [3.99, 6.91, 6.68], [3.11, 1.87, 10.86], [0.79, 0.67, 0.81], [7.62, 6.77, 8.4], [1.63, 2.75, 3.06], [2.67, 8.35, 10.21], [5.62, 5.13, 7.15], [0.71, 3.22, 0.11], [10.26, 6.71, 1.83], [8.2, 2.51, 0.76], [8.91, 6.97, 4.52], [9.14, 4.94, 9.56], [3.82, 0.58, 6.68], [9.94, 10.99, 6.41], [11.04, 3.98, 4.65], [5.33, 9.12, 8.38], [0.92, 1.63, 5.31], [1.94, 6.29, 8.59], [4.73, 3.31, 2.34], [9.52, 0.3, 0.31], [7.21, 2.95, 7.76], [0.58, 6.22, 10.82], [5.21, 7.83, 3.76], [7.07, 5.4, 3.01], [1.66, 0.89, 8.59], [5.21, 0.81, 8.96], [7.14, 1.88, 3.32]], "Si": [[10.69, 7.35, 0.38], [0.33, 2.4, 4.0], [8.38, 6.32, 9.82], [0.51, 5.43, 5.53], [9.29, 10.18, 7.72], [6.65, 3.94, 6.67], [2.32, 3.29, 10.86], [5.7, 5.3, 10.77], [6.09, 1.76, 4.62], [2.18, 8.62, 0.66], [6.07, 8.7, 4.87], [3.99, 10.97, 5.17], [4.06, 4.74, 1.94]]}}, "density": {"method": "The volume that VASP's r²SCAN+rVV10 gave after the learned potential's quench.", "known_error": "It was 4% from the measured density (root mean square) in 45 oxide glasses and dense films.", "g_per_cm3": 6.41}, "thermal_conductivity": {"method": "Calculated by the harmonic theory of Allen and Feldman, in r²SCAN+rVV10 without spin, by our plane-wave PAW DFT code. That relaxed the cell's atoms again at its volume, to 0.003 eV/Å, and found its force constants by perturbation theory, at 500 eV and Γ. They were interpolated to 4×4×4 wavevectors, with the long-ranged forces of the Born charges. A mode's diffusivity sums its couplings to the others by the heat flux, and we gave that sum's delta function a Gaussian's standard deviation of 1.1 meV, which is four spacings of the lower half of the modes. The modes have Bose–Einstein statistics, and the structure is frozen at every temperature. Anharmonicity, the long free paths of sound waves, any electrons' heat and a film's interfaces are left out.", "known_error": "It usually reads low, and it failed its check on films. For about 55 bulk oxide glasses at room temperature, it gave a median 0.8 of the measured value, and 0.65 to 1.1 for eight in ten. About a quarter of those were measured as diffusivities, which we multiplied by our own heat capacities. For 19 oxide and nitride films the median was 0.8 too, but that range was 0.5 to 1.6, and it predicted the changes between one laboratory's films no better than assuming none. In–Zn and In–Ga–Zn oxides read 0.45 to 0.75, and no oxide of Hf or Zr could be checked. Other temperatures are nearly unchecked, and the cold values can be much lower still, as Si₃N₄'s was at 100 K.", "at_300_k_w_per_m_k": 0.631, "along_x_y_and_z_at_300_k_w_per_m_k": [0.676, 0.647, 0.569], "by_temperature_w_per_m_k": {"100 K": 0.333, "150 K": 0.444, "200 K": 0.526, "250 K": 0.586, "300 K": 0.631, "400 K": 0.689, "500 K": 0.724, "600 K": 0.745}}, "dielectric_response": {"method": "Perturbation theory in r²SCAN+rVV10 by our DFT code, on a shifted 2×2×2 mesh, with the ions' part from the harmonic modes at Γ. One soft mode can dominate that part in a cell.", "known_error": "These weren't themselves checked against measurements. In 356 oxide cells both constants were a median 2% above those of a method in VASP, whose static constant erred by about 25% against measured oxides. That one was 1.6 to 1.8 times too high for five of nine films with much La or Zr, and only 0.4 to 0.6 of the four highest measured constants, those of Nb₂O₅, SrTa₂O₆, LaLuO₃ and a bismuth borate.", "electronic_dielectric_constant": 4.28, "static_dielectric_constant": 18.8, "mean_born_charges_e": {"Hf": 4.52, "La": 4.16, "N": -2.81, "O": -2.35, "Si": 3.32}}, "run_times": ["r²SCAN+rVV10 relaxation, perturbation theory with a field and Allen–Feldman sums in our DFT code (99 atoms): 670 s on 16 vCPUs (AMD EPYC)."]}